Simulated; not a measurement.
{"formula": "Be2Ge2As3P", "space_group": "C2", "property": "point defect", "of": {"defect": "Ge vacancy"}, "method": {"name": "r²SCAN supercell at one k-point, searched from several starting structures in PBEsol, corrected for its size, and set against HSE06's band edges", "program": "VASP 6.6.1, with our DFT code for the band edges and the permittivity, and pydefect 0.10.1 for the correction", "known_error": "This sort of defect wasn't checked systematically, but donors' levels deeper than 0.1 eV were 0.4 eV from measured ones on average, and anion vacancies' 0.6 eV; formation energies were 0.5 eV off for Schottky and Frenkel pairs, nearly all in halides, and a like calculation of neutral oxygen vacancies was 0.8 eV off."}, "notes": ["Charges from +2 to −4 were calculated, in a supercell of 48 atoms whose images lie 10.0 Å apart. There, at one mean-value k-point, away from Γ, VASP relaxed 55 defect structures with PBEsol, and then, with r²SCAN, the best at each charge that the defect held. A relaxation stops, often at its first step in the second functional, once it is predicted to gain under 4 meV more in the first or 8 meV in the second, and that gain is counted. One that runs out of steps may have up to 50 meV left. The size correction (after Kumagai and Oba) uses a static permittivity of 11.7 to 12.0 by axis.", "At a charge of −2 or above, the vacancy's holes can bond the anions around it in many ways. So further starting structures brought those anions together, or moved one towards the empty site. The most promising new structures, if any, were also relaxed in r²SCAN, and count where it finds them clearly lower. A still lower one isn't ruled out."], "caution": "Some of these results are doubtful; see the notes after them.", "values": {"host_band_gap_eV": 1.33, "stable_charges": [1, 0], "further_charges_may_be_stable": true, "transition_levels": [{"charges": "+1/0", "above_valence_band_eV": 0.17, "below_conduction_band_eV": 1.16}], "formation_energy_with_fermi_level_at_valence_band_top_eV": {"+2": 1.94, "+1": 1.8, "0": 1.97, "-1": 3.82, "-2": 4.81, "-3": 6.16, "-4": 7.81}, "formation_energy_with_fermi_level_in_mid_gap_eV": 1.97, "growth_for_these_energies": {"favours_the_defect": "most", "chemical_potentials_from_elements_at_0_K_eV": {"Ge": -0.16}, "in_equilibrium_with": ["solid BeGeP₂ from the Materials Project", "solid BeP₂ from the Materials Project"]}, "opposite_growth": {"chemical_potentials_from_elements_at_0_K_eV": {"Ge": 0.0}, "in_equilibrium_with": ["elemental Ge"], "adds_to_formation_energy_eV": 0.16}, "unpaired_electrons": {"+1": 1, "0": 0}, "capture_of_a_carrier": {"charge_before": 1, "captures": "electron", "zero_phonon_line_eV": 1.16, "relaxation_energy_eV": 0.37, "mean_phonon_energy_meV": 27, "huang_rhys_factor": 13.9, "classical_barrier_to_nonradiative_capture_eV": 0.42, "emission_peak_if_radiative_eV": 0.79, "emission_width_at_300_K_eV": 0.34}}, "structure": {"cell": {"a": 11.984, "b": 5.35, "c": 5.342, "beta": 116.46}, "sites": [["Be", "4c", 0.1216, 0, 0.8631], ["Ge", "4c", 0.1235, 0.4864, 0.379], ["As", "2a", 0, 0.7696, 0], ["As", "4c", 0.2501, 0.2428, 0.2199], ["P", "2b", 0, 0.2189, 0.5]], "relaxed_in": "r²SCAN", "starting_structure": "a calculated one from the Open Quantum Materials Database"}, "ground_state": {"method": "r²SCAN", "program": "our DFT code", "energy_above_hull_meV_per_atom": 3, "magnetic_order": "none"}, "notes_on_the_results": {"notes": ["Aligned by the mean electrostatic potential, HSE06's valence-band top lies 0.21 eV below r²SCAN's, and its conduction-band bottom 0.18 eV above r²SCAN's, whose gap is 0.94 eV with the supercell's settings. Unless it is said below, a deep level stays put while those edges move, so its depth changes by that edge's shift.", "No negative state was found to be stable in the gap (though the crossing (0/−2) lies only 0.09 eV inside the conduction band).", "At a charge of 0, one As atom nearby moves 2.2 Å, into the empty site, and then has 1 P at 2.38 Å and 2 As at 2.47 to 2.50 Å. At a charge of +1, with one unpaired electron and 38% of the atoms' spin on one Ge, one As atom nearby moves 2.1 Å, into the empty site, and then has 1 P at 2.38 Å and 2 As at 2.49 Å.", "At a charge of −4 it or the atoms near it can rearrange, but the best such structure that was found misses being stable by 0.54 eV where it comes nearest: its nearest P (at first 2.35 Å away) moves about 0.1 Å inwards, and its 3 nearest As (at first 2.43 Å away) move about 0.2 Å inwards.", "These energies put the crystal 3 meV per atom above its competing phases of other formulas, which is within the functional's error, so it is taken as level with them, which narrows the chemical potentials' range or fixes them.", "At a charge of +1 the defect can capture an electron from the conduction-band bottom, which frees 1.16 eV. The atoms then move, by 3.4 amu^½ Å in mass-weighted distance, and give 0.37 eV to phonons, so the emission peaks at 0.79 eV. By the forces that set off that motion, the phonons' mean energy is 27 meV, and so the Huang–Rhys factor is 14. That makes the band 0.23 eV wide at half its height in the cold, and 0.34 eV at 300 K. The two states' parabolas cross 0.42 eV up, which is the classical barrier to capture without light. Any error in HSE06's gap passes into these energies. Stiff modes rule the phonons' mean energy, so the Huang–Rhys factor is a lower bound. In our tests in GaN, this method's emission peaks were 0.15 to 0.9 eV too low.", "With the Fermi level at the conduction-band bottom, Be on Ge's site and a distant vacancy of Be together cost 1.9 eV less, so there this vacancy may turn into such a pair.", "At a charge of +2, where it isn't stable, the last carriers may be the band's own, which only so small a cell holds near the defect. The size correction reaches 3.3 eV, so the energy at a charge of −3 and −4 is less sure. The level (+1/0) lies inside r²SCAN's own valence band, and would leave the gap if it moved with that edge to HSE06's. At a charge of 0 and +1 it has in effect become As on Ge's site beside a vacancy of As. No barrier to that change was calculated, so a plain vacancy may persist, with other levels. Only the nearest neighbours are listed, so longer bonds may be left out.", "The remaining notes are on the crystal's structure and ground state.", "At its size, the gap in r²SCAN is typically 20 to 40% too narrow, by our tests, and can be under half the real one."]}, "run_times": {"this_property": ["Our DFT code, r²SCAN single point (8 atoms, 60 k-points): 11 s on 4 vCPUs (AMD EPYC).", "Our DFT code, HSE06 single point with band energies (8 atoms, 5×5×5 k-mesh, bands at 3 k-points): 99 s on 16 vCPUs (AMD EPYC).", "Our DFT code, r²SCAN single point with band energies (8 atoms, 135 k-points, bands at 4 k-points): 16 s on 4 vCPUs (AMD EPYC).", "Our DFT code, r²SCAN DFPT Γ-point phonons, permittivity and Born charges with their ground state (8 atoms, 128 k-points, 432-point k-mesh for the density and further k-points of its own for the field's response): 1.8 min on 16 vCPUs (AMD EPYC).", "pydefect, finite-size charge corrections, 49 runs: 2 to 3 s each on 4 vCPUs (AMD EPYC), summing to 2.0 min.", "Its runs, timed or not, include those on the perfect crystal, and any on an element, but not those behind its hull of competing phases."]}}